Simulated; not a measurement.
{"formula": "CaCr2O4", "space_group": "Fd-3m", "property": "electric field gradients and quadrupole couplings", "method": {"name": "r²SCAN+U (U = 1 eV on Cr)", "program": "dft", "known_error": "In our tests on 74 crystals, none a known magnet or with a U, 83 quadrupole couplings lay typically 10% from the measured ones, but small ones can be far off, and in four salts with nearly degenerate d orbitals Fe's Mössbauer splittings were mostly 1.6 to 3 times too large."}, "notes": ["The gradients are for atoms at rest. Vzz is the tensor's principal value of largest size. A coupling is the size of eQVzz/h, for the isotope's tabulated quadrupole moment Q (Stone, IAEA, INDC(NDS)-0833, 2021).", "The gradients are those of the magnetic state, whose order, uneven filling of the orbitals or slight distortion can give a site a gradient or an asymmetry that the structure's symmetry forbids. Where it makes a site's atoms differ, the largest is given. An NQR line leaves out the hyperfine field of that order, which would split it.", "The remaining notes are on the crystal's structure and ground state.", "In our tests on oxides, the gap in r²SCAN with a U missed measured ones by 0.5 eV on average, and was about as often too wide as too narrow.", "r²SCAN+U can choose the wrong magnetic order, or give one to a crystal that really has none."], "values": {"sites": {"Ca": {"Vzz_1e21_V_per_m2": 0.0}, "Cr": {"Vzz_1e21_V_per_m2": -2.76, "asymmetry": 0.0, "isotope": "53Cr", "quadrupole_coupling_size_MHz": 10.0, "highest_NQR_line_MHz": 5.01}, "O": {"Vzz_1e21_V_per_m2": -4.42, "asymmetry": 0.0, "Vzz_axis": "along ⟨111⟩ (towards a neighbouring Ca)", "isotope": "17O", "quadrupole_coupling_size_MHz": 2.73, "highest_NQR_line_MHz": 0.82}}}, "structure": {"origin_choice": 2, "cell": {"a": 8.694}, "sites": [["Ca", "8a", 0.125, 0.125, 0.125], ["Cr", "16d", 0.5, 0.5, 0.5], ["O", "32e", 0.2692, 0.2692, 0.2692]], "relaxed_in": "r²SCAN+U (U = 1 eV on Cr)", "starting_structure": "a calculated one from the Open Quantum Materials Database"}, "ground_state": {"method": "r²SCAN+U", "program": "dft", "energy_above_hull_meV_per_atom": 67, "magnetic_order": "ferromagnetic"}, "notes_on_the_results": {"notes": ["Among the atoms of O, Vzz lies along 4 different directions.", "By Löwdin's projections, O's p orbital along the axis of Vzz holds 1.73 electrons, and the two across it 1.67 each on average. These counts move charge from anions to cations, so they compare only between sites with like neighbours, and to about 0.03 electron. In our tests an imbalance of under 0.2 electron followed the gradient poorly.", "The remaining notes are on the crystal's structure and ground state.", "The crystal lies 67 meV per atom above another structure of this formula, a measured one (COD 2002210) in space group Pnma."]}, "run_times": {"this_property": ["r²SCAN+U single point with electric field gradients (14 atoms, 6×6×6 k-mesh, spin-polarised): 26 s on 4 vCPUs (Intel Xeon).", "r²SCAN+U single point (14 atoms, 6×6×6 k-mesh, spin-polarised): 18 s on 4 vCPUs (Intel Xeon).", "Together these used 2.9 vCPU-minutes."]}}